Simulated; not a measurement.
{"material": "amorphous SiO₂/largely crystalline HfO₂ with an oxide layer of 75% Zr and 25% Dy", "family": "dipole layers between amorphous silica and largely crystalline hafnia", "design": {"dopant": "Dy", "codopant": "Zr", "share": 75}, "added_cations_1e14_per_cm2": {"Dy": 1.81, "Zr": 5.44}, "method": "Learned potentials made this structure. NEP89 quenched the two films, and PET-MAD relaxed them, and then, with every mass set to 25 u, melted the middle of the stack at 5000 K, held it at 3200 K for 4.5 ps, cooled it to 1400 K in 9 ps and then to 100 K, and relaxed it. r²SCAN in our DFT code at 500 eV (PAW, Γ point, dipole correction) then relaxed it for up to 12 steps, towards 0.12 eV/Å. Atoms tagged 0 stayed where the potentials put them, and those tagged 2 moved as one body. The undoped stacks' and crystalline oxides' values were calculated beforehand in our DFT code, with the same PAW files. A threshold shift is the vacuum step of a blank, which is the same stack with a layer of HfO₂, less this stack's. The learned potential is poor for open 4f shells, so it melted Y in place of Dy, and only the DFT relaxation tells the two apart. There Dy is trivalent, with its 4f electrons held in the core, so their levels are left out of the gap.", "check_against_measurements": "This method missed its check: for six elements, differences between mean shifts were 0.32 V off, where 0.25 was allowed and predicting no change gives 0.44. That supports a large change's direction, and not its size. The other quantities are unchecked. Measured with Dy alone, in other stacks: about −0.25 V from a 1 nm cap, of which an unknown share reached the interface (Van Elshocht et al., Journal of Vacuum Science and Technology B 27, 209, 2009). No measured shift was compared for Zr.", "limits": "There is no silicon channel, gate metal or fixed charge, and the layer was put at the interface by hand. The potentials have no explicit long-range electrostatics. PET-MAD's energies favour large dipoles more than r²SCAN's do, so it probably exaggerates differences between layers. The slab's free faces can set its gap. The melt's height is fixed by an assumed volume for each oxide, which the added thickness mostly repeats.", "note": "This is one small glass. Its step scatters from glass to glass by 0.6 to 1.2 V, depending on the layer, so only the mean of many is a prediction. A state's shares are as our DFT code divides it among the atoms, and another division would give other shares.", "caution": "Some of these results are doubtful; see the notes after them.", "zero_of_the_shifts": "The blank only adds HfO₂ to HfO₂, which should shift nothing, yet its vacuum step lies 0.26 ± 0.05 V from that of the stack with no layer, for an unknown cause. So the zero of these shifts is unsure by about that much, and those from the blank were mostly more negative than the measured ones. This layer's mean shift is negative from the blank and positive from the stack with no layer, so the calculation doesn't show which way it moves a threshold.", "threshold_shift_of_all_cells_V": {"mean": -0.199, "standard_error": 0.063, "cells": 128, "mean_from_the_stack_with_no_layer": 0.065}, "r2SCAN": {"vacuum_step_hafnia_less_silica_eV": -1.746, "slab_gap_eV": 4.009, "highest_filled_state_shares": {"O": 0.95, "Si": 0.0, "Hf": 0.04, "Zr": 0.01, "Dy": 0.0}, "lowest_empty_state_shares": {"O": 0.43, "Si": 0.0, "Hf": 0.56, "Zr": 0.0, "Dy": 0.0}, "threshold_shift_V": -0.031, "largest_force_left_eV_per_angstrom": 0.074, "dopants": {"Dy": {"effective_coordination_number": 4.73, "oxygen_bond_angstrom": 2.262, "share_of_its_oxygens_on_Si": 0.3, "share_of_its_oxygens_on_Hf": 0.6}, "Zr": {"effective_coordination_number": 5.26, "oxygen_bond_angstrom": 2.07, "share_of_its_oxygens_on_Si": 0.46, "share_of_its_oxygens_on_Hf": 0.54}}, "Si_O_Si_bridges": 37, "oxygens_on_one_Si": 22, "O_O_bonds": 0}, "structure_from_the_learned_potentials": {"cell_angstrom": [10.5, 10.5, 30.0], "elements": "O O Si O Si Si Si O O O O Si O O O O O O O Si O Si O Si O Si Si O O Si O Si O O O O O Si O O Si O Si Si O O Si O O O O Si Si O O O Si O Si O O O O O O O O Si O Si Si O O O O O Hf O O Hf Hf Hf O O Hf O O O O O Hf O O Hf Hf Hf Hf O O O O O Hf O Hf O O O Hf O O O O O O O Hf Hf Hf Hf Hf O Hf Hf O O O O O O Hf O O Hf O O O Hf O O Hf O O O O O O O O O Zr Zr Dy Zr O Zr Zr O O O Dy Zr O O O O O", "tags": "10101110010010010110101010010010010000111011101000000100111001110110001011212111111121122221121212111121122121122222111111212111111121111221111111111111111111111111111", "positions_angstrom": [[3.732, 1.334, 10.267], [4.858, 1.587, 7.888], [5.141, 7.055, 9.679], [4.294, 5.002, 6.966], [0.422, 3.694, 12.058], [3.158, 3.287, 13.107], [3.009, 9.345, 17.188], [9.667, 4.363, 6.371], [8.791, 8.791, 8.514], [2.034, 4.035, 12.174], [9.619, 6.216, 8.034], [8.195, 3.984, 6.991], [5.844, 4.299, 15.284], [8.882, 0.385, 5.419], [7.023, 5.058, 6.635], [10.094, 3.96, 10.662], [2.601, 3.229, 6.155], [1.885, 5.927, 18.592], [0.193, 2.144, 12.453], [2.325, 1.642, 6.255], [9.633, 10.478, 14.786], [7.65, 1.052, 6.265], [4.535, 9.984, 17.45], [9.894, 7.629, 8.77], [10.359, 7.364, 12.861], [5.708, 5.776, 7.223], [1.197, 8.036, 6.494], [10.47, 9.573, 11.917], [0.794, 8.129, 8.092], [0.125, 5.529, 6.94], [6.148, 8.28, 10.043], [8.999, 10.402, 8.52], [2.305, 1.253, 7.858], [4.438, 6.668, 11.102], [0.942, 1.291, 5.513], [7.701, 0.554, 7.817], [5.988, 5.991, 8.811], [3.509, 1.893, 8.765], [4.548, 9.151, 11.939], [7.276, 8.59, 12.45], [4.372, 3.978, 15.909], [0.524, 9.231, 5.642], [6.168, 9.103, 11.426], [10.185, 2.194, 17.416], [7.153, 2.03, 16.293], [8.339, 3.732, 8.588], [3.51, 7.767, 11.912], [3.242, 3.494, 8.775], [4.696, 9.592, 7.331], [5.389, 7.23, 6.561], [7.774, 2.646, 6.212], [4.857, 0.524, 6.63], [4.173, 8.086, 7.239], [7.654, 4.995, 11.082], [3.883, 7.493, 8.733], [3.593, 0.827, 5.646], [8.476, 3.906, 10.24], [9.566, 0.672, 17.583], [0.514, 8.113, 11.54], [1.544, 5.079, 7.6], [6.196, 0.616, 5.732], [10.256, 4.479, 13.318], [4.685, 3.25, 12.433], [10.195, 7.419, 10.327], [0.556, 6.672, 5.874], [8.986, 0.389, 10.046], [2.103, 8.12, 11.187], [10.387, 0.167, 5.999], [2.803, 8.039, 6.378], [2.924, 4.26, 7.37], [7.945, 0.958, 11.129], [10.269, 0.291, 7.61], [5.039, 2.798, 21.275], [8.376, 1.049, 21.648], [6.06, 4.541, 22.757], [5.001, 9.856, 21.239], [1.785, 6.288, 23.734], [2.856, 4.594, 20.248], [6.999, 9.685, 15.916], [1.087, 5.907, 20.399], [5.725, 9.006, 18.844], [9.935, 6.078, 14.425], [7.499, 6.359, 20.172], [8.522, 8.026, 21.78], [9.47, 1.039, 23.512], [7.21, 2.838, 20.062], [9.625, 9.928, 19.782], [6.058, 1.041, 22.764], [8.256, 2.789, 23.858], [3.114, 8.039, 23.695], [6.948, 6.294, 22.139], [7.909, 3.017, 13.872], [3.31, 3.803, 14.641], [1.785, 9.785, 23.737], [4.096, 8.055, 21.843], [6.948, 2.79, 22.139], [1.727, 2.786, 19.839], [8.254, 6.283, 23.854], [7.745, 8.465, 17.995], [9.804, 6.147, 19.063], [0.531, 7.901, 20.392], [9.777, 5.364, 16.337], [9.472, 4.54, 23.499], [1.168, 2.534, 17.9], [5.234, 2.535, 18.966], [3.11, 1.037, 23.685], [0.033, 2.781, 22.795], [2.921, 7.696, 17.347], [6.948, 9.791, 22.142], [8.421, 4.509, 21.732], [4.966, 6.259, 21.391], [8.254, 9.785, 23.865], [0.032, 6.287, 22.798], [0.032, 9.785, 22.807], [6.058, 8.041, 22.766], [0.745, 4.534, 24.572], [4.055, 4.524, 21.903], [4.024, 1.068, 21.845], [5.76, 0.724, 15.927], [8.51, 4.619, 19.526], [4.017, 6.122, 18.58], [6.454, 0.782, 18.65], [9.47, 8.039, 23.508], [8.928, 7.988, 19.678], [3.112, 4.541, 23.684], [2.481, 6.449, 21.874], [9.137, 2.795, 18.543], [2.517, 9.787, 21.754], [5.354, 0.835, 14.017], [5.559, 7.236, 17.887], [3.326, 7.304, 15.273], [4.09, 7.994, 19.749], [0.745, 1.039, 24.581], [8.314, 1.008, 19.484], [10.253, 8.334, 17.595], [5.233, 7.297, 14.992], [0.19, 4.131, 20.3], [1.784, 2.786, 23.732], [0.744, 8.034, 24.579], [7.248, 9.452, 20.182], [1.138, 9.838, 20.069], [0.794, 1.227, 20.496], [7.555, 4.858, 17.699], [2.594, 2.728, 21.918], [9.821, 2.69, 15.902], [2.02, 9.969, 18.296], [2.825, 1.687, 13.076], [3.788, 5.351, 16.609], [3.106, 7.199, 13.312], [7.898, 5.567, 14.56], [9.055, 9.149, 13.295], [8.959, 9.507, 16.535], [6.908, 7.041, 16.132], [4.439, 1.092, 12.196], [3.574, 1.64, 19.704], [9.479, 1.876, 13.96], [7.878, 3.881, 15.999], [8.945, 7.952, 15.064], [6.429, 0.22, 11.096], [8.412, 0.596, 12.631], [6.649, 4.471, 12.957], [0.596, 6.604, 17.23], [5.077, 4.471, 18.946], [1.25, 6.653, 15.317], [7.759, 2.525, 10.878], [4.543, 2.629, 16.891], [2.889, 9.328, 15.57]]}, "structure_after_r2SCAN": {"cell_angstrom": [10.5, 10.5, 30.0], "elements": "O O Si O Si Si Si O O O O Si O O O O O O O Si O Si O Si O Si Si O O Si O Si O O O O O Si O O Si O Si Si O O Si O O O O Si Si O O O Si O Si O O O O O O O O Si O Si Si O O O O O Hf O O Hf Hf Hf O O Hf O O O O O Hf O O Hf Hf Hf Hf O O O O O Hf O Hf O O O Hf O O O O O O O Hf Hf Hf Hf Hf O Hf Hf O O O O O O Hf O O Hf O O O Hf O O Hf O O O O O O O O O Zr Zr Dy Zr O Zr Zr O O O Dy Zr O O O O O", "tags": "10101110010010010110101010010010010000111011101000000100111001110110001011212111111121122221121212111121122121122222111111212111111121111221111111111111111111111111111", "positions_angstrom": [[3.688, 1.309, 10.254], [4.858, 1.587, 7.888], [5.143, 7.057, 9.667], [4.294, 5.002, 6.966], [0.371, 3.72, 11.988], [3.086, 3.316, 13.011], [2.82, 9.392, 17.025], [9.667, 4.363, 6.371], [8.791, 8.791, 8.514], [1.977, 4.064, 12.069], [9.619, 6.216, 8.034], [8.195, 3.984, 6.991], [5.726, 4.374, 15.166], [8.882, 0.385, 5.419], [7.023, 5.058, 6.635], [10.041, 4.005, 10.61], [2.601, 3.229, 6.155], [1.719, 5.995, 18.471], [0.13, 2.17, 12.374], [2.325, 1.642, 6.255], [9.566, 10.531, 14.709], [7.65, 1.052, 6.265], [4.353, 10.016, 17.278], [9.894, 7.629, 8.77], [10.365, 7.426, 12.826], [5.708, 5.776, 7.223], [1.197, 8.036, 6.494], [10.46, 9.615, 11.833], [0.794, 8.129, 8.092], [0.125, 5.529, 6.94], [6.124, 8.303, 10.011], [8.999, 10.402, 8.52], [2.305, 1.253, 7.858], [4.445, 6.66, 11.087], [0.942, 1.291, 5.513], [7.701, 0.554, 7.817], [5.988, 5.991, 8.811], [3.509, 1.893, 8.765], [4.524, 9.133, 11.928], [7.254, 8.626, 12.398], [4.262, 4.042, 15.791], [0.524, 9.231, 5.642], [6.133, 9.132, 11.389], [10.024, 2.237, 17.306], [7.047, 2.105, 16.184], [8.339, 3.732, 8.588], [3.485, 7.755, 11.865], [3.242, 3.494, 8.775], [4.696, 9.592, 7.331], [5.389, 7.23, 6.561], [7.774, 2.646, 6.212], [4.857, 0.524, 6.63], [4.173, 8.086, 7.239], [7.606, 5.046, 11.027], [3.883, 7.493, 8.733], [3.593, 0.827, 5.646], [8.431, 3.943, 10.218], [9.407, 0.719, 17.485], [0.521, 8.151, 11.496], [1.544, 5.079, 7.6], [6.196, 0.616, 5.732], [10.199, 4.492, 13.254], [4.609, 3.244, 12.365], [10.196, 7.409, 10.32], [0.556, 6.672, 5.874], [8.944, 0.419, 10.034], [2.106, 8.174, 11.121], [10.387, 0.167, 5.999], [2.803, 8.039, 6.378], [2.924, 4.26, 7.37], [7.874, 0.996, 11.081], [10.269, 0.291, 7.61], [4.846, 2.842, 21.137], [8.179, 1.095, 21.495], [5.862, 4.588, 22.604], [4.806, 9.905, 21.109], [1.587, 6.335, 23.58], [2.666, 4.629, 20.104], [6.894, 9.738, 15.805], [0.903, 5.943, 20.267], [5.546, 9.054, 18.68], [9.81, 6.113, 14.307], [7.312, 6.416, 20.032], [8.316, 8.092, 21.633], [9.272, 1.086, 23.358], [7.013, 2.86, 19.902], [9.435, 9.966, 19.662], [5.86, 1.088, 22.611], [8.058, 2.836, 23.705], [2.916, 8.086, 23.542], [6.75, 6.341, 21.985], [7.82, 3.067, 13.779], [3.201, 3.862, 14.535], [1.587, 9.832, 23.584], [3.908, 8.103, 21.701], [6.75, 2.837, 21.986], [1.543, 2.824, 19.717], [8.056, 6.33, 23.701], [7.592, 8.504, 17.859], [9.626, 6.178, 18.937], [0.348, 7.944, 20.256], [9.598, 5.382, 16.215], [9.274, 4.587, 23.345], [1.008, 2.575, 17.781], [5.057, 2.594, 18.837], [2.912, 1.084, 23.531], [-0.165, 2.828, 22.642], [2.775, 7.751, 17.231], [6.75, 9.838, 21.989], [8.212, 4.548, 21.578], [4.773, 6.308, 21.23], [8.055, 9.832, 23.711], [-0.166, 6.334, 22.645], [-0.166, 9.832, 22.653], [5.859, 8.088, 22.612], [0.547, 4.581, 24.418], [3.86, 4.57, 21.753], [3.828, 1.111, 21.702], [5.668, 0.78, 15.878], [8.312, 4.667, 19.376], [3.862, 6.182, 18.461], [6.265, 0.817, 18.448], [9.272, 8.086, 23.354], [8.746, 8.034, 19.539], [2.914, 4.588, 23.53], [2.297, 6.486, 21.731], [8.962, 2.861, 18.397], [2.318, 9.831, 21.597], [5.257, 0.863, 13.974], [5.405, 7.279, 17.752], [3.171, 7.316, 15.172], [3.917, 8.062, 19.603], [0.546, 1.086, 24.427], [8.125, 1.037, 19.332], [10.104, 8.372, 17.506], [5.073, 7.425, 14.893], [0.009, 4.168, 20.182], [1.586, 2.833, 23.578], [0.546, 8.081, 24.425], [7.049, 9.521, 20.027], [0.95, 9.874, 19.903], [0.605, 1.258, 20.352], [7.372, 4.934, 17.57], [2.402, 2.773, 21.776], [9.698, 2.742, 15.797], [1.836, 10.034, 18.129], [2.73, 1.72, 13.028], [3.66, 5.405, 16.496], [3.0, 7.121, 13.211], [7.771, 5.626, 14.419], [9.042, 9.207, 13.208], [8.841, 9.541, 16.42], [6.766, 7.102, 15.992], [4.326, 1.053, 12.184], [3.392, 1.694, 19.562], [9.402, 1.935, 13.876], [7.77, 3.959, 15.881], [8.847, 7.992, 14.956], [6.37, 0.246, 11.05], [8.344, 0.634, 12.58], [6.543, 4.485, 12.846], [0.413, 6.628, 17.122], [4.906, 4.521, 18.842], [1.106, 6.649, 15.231], [7.696, 2.567, 10.853], [4.415, 2.694, 16.767], [2.653, 9.332, 15.413]]}, "notes_on_the_results": {"known_limit": "Where our DFT code holds a lanthanide's 4f shell in the core, it uses pslibrary's PAW files with an added f projector. That projector was set by agreement with VASP, so a repeat in VASP isn't wholly independent. "}, "run_times": ["melt and quench of 2 cells with the learned potential PET-MAD, 64 runs (167 atoms): 2,020 to 5,222 s each on 4 vCPUs (AMD EPYC, Intel Xeon).", "r²SCAN relaxation in our DFT code, 128 runs (167 atoms): 122 to 805 s each on 16 vCPUs (AMD EPYC, Intel Xeon).", "HSE06 single point in our DFT code, 4 runs (167 atoms): 458 to 646 s each on 16 vCPUs (AMD EPYC)."]}